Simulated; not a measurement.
{"formula": "NiAsO2", "space_group": "R-3m", "property": "electric field gradients and quadrupole couplings", "method": {"name": "r²SCAN+U (U = 2.4 eV on Ni)", "program": "our DFT code", "known_error": "In our tests on 74 crystals, none a known magnet or with a U, 83 quadrupole couplings lay typically 10% from the measured ones, but small ones can be far off, and in four salts with nearly degenerate d orbitals Fe's Mössbauer splittings were mostly 1.6 to 3 times too large."}, "notes": ["The gradients are for atoms at rest. Vzz is the tensor's principal value of largest size. A coupling is the size of eQVzz/h, for the isotope's tabulated quadrupole moment Q (Stone, IAEA, INDC(NDS)-0833, 2021).", "The gradient at Ni is less sure than the known error says. In our repeats of gradients over 0.3 × 10²¹ V/m² that passed our other checks, our DFT code's and VASP's sizes differed by over a quarter at 17 of 48 sites of Ni and 12 of 44 of Ir, against 4% of all others.", "The gradients are those of the magnetic state, whose order, uneven filling of the orbitals or slight distortion can give a site a gradient or an asymmetry that the structure's symmetry forbids. Where it makes a site's atoms differ, the largest is given. An NQR line leaves out the hyperfine field of that order, which would split it.", "The remaining notes are on the crystal's structure and ground state.", "r²SCAN+U can choose the wrong magnetic order, or give one to a crystal that really has none."], "caution": "Some of these results are doubtful; see the notes after them.", "values": {"sites": {"Ni": {"Vzz_1e21_V_per_m2": 0.61, "asymmetry": 0.0, "isotope": "61Ni", "quadrupole_coupling_size_MHz": 2.37, "highest_NQR_line_MHz": 1.19}, "As": {"Vzz_1e21_V_per_m2": 0.38, "asymmetry": 0.0, "Vzz_axis": "along c (towards a neighbouring O)", "isotope": "75As", "quadrupole_coupling_size_MHz": 2.85, "highest_NQR_line_MHz": 1.43}, "O": {"Vzz_1e21_V_per_m2": 7.21, "asymmetry": 0.0, "isotope": "17O", "quadrupole_coupling_size_MHz": 4.46, "highest_NQR_line_MHz": 1.34}}}, "structure": {"cell": {"a": 2.986, "c": 17.77}, "sites": [["Ni", "3a", 0, 0, 0], ["As", "3b", 0, 0, 0.5], ["O", "6c", 0, 0, 0.3942]], "relaxed_in": "r²SCAN+U (U = 2.4 eV on Ni)", "starting_structure": "a calculated one from the Alexandria database"}, "ground_state": {"method": "r²SCAN+U", "program": "our DFT code", "energy_above_hull_meV_per_atom": 308, "magnetic_order": "ferromagnetic"}, "notes_on_the_results": {"notes": ["At As, a coarser mesh of k-points changes the gradient by 16%.", "By Löwdin's projections, As's p orbital along the axis of Vzz holds 0.65 electrons, and the two across it 0.95 each on average. These counts move charge from anions to cations, so they compare only between sites with like neighbours, and to about 0.03 electron. In our tests such counts followed large changes of a gradient, but not always those of about 10%.", "At Ni and O, a coarser mesh of k-points may change the gradient by up to a quarter, or by 0.04 × 10²¹ V/m² where it is small.", "The remaining notes are on the crystal's structure and ground state.", "The electrons with a U may settle in several states, and this is the lowest that a search found in this cell.", "The crystal comes out as a metal with its U, which suits insulators: a U favours moments, and an order of charges or orbitals that would open a gap can be missed."]}, "run_times": {"this_property": ["Our DFT code, r²SCAN+U single point with electric field gradients, 2 runs (4 atoms, spin-polarised): 33 s (10,584 k-points) and 68 s (25,600 k-points) on 16 vCPUs (AMD EPYC).", "Our DFT code, r²SCAN+U single point (4 atoms, 6,272 k-points, spin-polarised): 26 s on 16 vCPUs (AMD EPYC).", "Together these used 34 vCPU-minutes."]}}